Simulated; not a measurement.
{"formula": "Zr5Ti7O24", "space_group": "Pc", "property": "vacancy", "of": {"defect": "Ti vacancy", "site": ["Ti", "2a", 0.4724, 0.0847, 0.4928], "charge": 0}, "method": {"name": "r²SCAN supercell, relaxed in a fixed cell", "program": "dft", "known_error": "In 25 pure metals the vacancy's energy was 0.3 eV from the measured one on average and up to 1.1 eV off, and five vacancies other than O's in compounds with a gap were 0.2 to 1.1 eV too low; no alloy or metallic compound was checked, and of magnetic compounds only two oxides, whose O vacancies were 0.3 and 0.9 eV too high."}, "notes": ["It is in a supercell of 144 atoms that repeats every 10.7 Å.", "In the compound the chemical potential of Ti is at most its element's, and wherever it is lower, the vacancy costs less by as much.", "Only the neutral defect was calculated, though in a crystal with a gap a charged one may cost less.", "An element's sites are numbered in the order in which the structure lists them.", "The remaining notes are on the crystal's structure and ground state.", "In a wide-gap oxide of Ti, V, Nb, Ta, Mo or W, the gap in r²SCAN is typically 0 to 15% below the measured edge of absorption, by our tests."], "caution": "Some of these results are doubtful; see the notes after them.", "structure": {"cell": {"a": 5.352, "b": 14.392, "c": 11.375, "beta": 118.16}, "sites": [["Zr", "2a", 0, 0.0793, 0], ["Zr", "2a", -0.0001, 0.2516, 0.466], ["Zr", "2a", 0.2874, 0.2568, 0.2207], ["Zr", "2a", 0.4994, 0.2549, 0.9707], ["Zr", "2a", 0.7786, 0.251, 0.7159], ["Ti", "2a", 0.2982, 0.4179, 0.6835], ["Ti", "2a", 0.3534, 0.0835, 0.7489], ["Ti", "2a", 0.4155, 0.4204, 0.4347], ["Ti", "2a", 0.4724, 0.0847, 0.4928], ["Ti", "2a", 0.8022, 0.4223, 0.1843], ["Ti", "2a", 0.8403, 0.0845, 0.2418], ["Ti", "2a", 0.9175, 0.419, 0.9337], ["O", "2a", 0.0141, 0.3302, 0.6259], ["O", "2a", 0.0565, 0.34, 0.328], ["O", "2a", 0.072, 0.0065, 0.1698], ["O", "2a", 0.0834, 0.3317, 0.8738], ["O", "2a", 0.0777, 0.0225, 0.4038], ["O", "2a", 0.1894, 0.4887, 0.5177], ["O", "2a", 0.1939, 0.1678, 0.8156], ["O", "2a", 0.198, 0.4902, 0.2686], ["O", "2a", 0.2263, 0.1692, 0.3536], ["O", "2a", 0.2847, 0.1814, 0.065], ["O", "2a", 0.3235, 0.1621, 0.6029], ["O", "2a", 0.4477, 0.3372, 0.5779], ["O", "2a", 0.5115, 0.3382, 0.1253], ["O", "2a", 0.5539, 0.3383, 0.8287], ["O", "2a", 0.5504, 0.0024, 0.6509], ["O", "2a", 0.5774, 0.0079, 0.909], ["O", "2a", 0.5922, 0.3347, 0.3775], ["O", "2a", 0.6928, 0.4904, 0.0182], ["O", "2a", 0.6956, 0.4869, 0.7674], ["O", "2a", 0.6945, 0.1738, 0.3105], ["O", "2a", 0.7139, 0.1636, 0.8478], ["O", "2a", 0.7669, 0.1699, 0.5606], ["O", "2a", 0.8276, 0.1657, 0.1039], ["O", "2a", 0.9457, 0.339, 0.0776]], "relaxed_in": "r²SCAN", "starting_structure": "a calculated one from the Materials Project"}, "values": {"formation_energy_with_its_atom_put_in_its_element_eV": 13.81, "the_same_with_no_atom_moved_eV": 17.12, "element_as": "ω-Ti (space group P6/mmm, lower in r²SCAN than its usual form)", "change_of_net_moment_muB": 2.0}, "ground_state": {"method": "r²SCAN", "program": "dft", "energy_above_hull_meV_per_atom": 13, "magnetic_order": "none"}, "notes_on_the_results": {"notes": ["Those differ slightly, which adds to the error of any difference between the runs, and can by itself fail a check.", "Of the sites that DFT relaxed, the cheapest is Ti4.", "Relaxing moves the nearest atoms: 6 O by between 1.18 Å inwards and 0.22 Å outwards. The distances that shorten by 0.4 Å or more, to under 3.6 Å, are 1 O–O from 2.74 to 1.22 Å, 1 O–Zr from 3.95 to 3.22 Å, 1 O–Zr from 3.90 to 3.35 Å, 1 O–O from 3.05 to 2.41 Å, 1 O–O from 3.83 to 2.92 Å and 1 O–O from 4.94 to 3.34 Å.", "The crystal's gap in r²SCAN is 3.58 eV, and the vacancy leaves 2.0 empty states in it, about 1.8 eV above the valence band. Its filled levels lie up to about 0.2 eV above the valence band.", "Many real oxides, nitrides and halides trap a hole on one or two anions beside a cation's vacancy, and a functional without exact exchange tends to spread it. So such a vacancy's empty levels may lie much deeper in the gap, and nothing here shows that it is a shallow acceptor.", "A learned potential (PET-OMat) gave DFT its first guesses. It also pushed the atoms around this vacancy to look for other minima, and the lowest that it reached in that way led DFT to the form that counts. Such a search can miss a still lower one. 30 further starting structures for DFT, on three of the sites, had a new bond or two between the vacancy's anions, or one anion moved into the empty site. Those gave no clearly lower form. Also relaxed: Ti5 from a starting structure with bonded anions, 0.14 eV higher (its largest move is O's 1.51 Å, its shortest new contact is O–O at 1.43 Å and its highest filled level lies about 0.5 eV above the valence band); Ti4 from a starting structure with bonded anions, 0.23 eV higher (its largest move is O's 1.47 Å, its shortest new contact is O–O at 1.43 Å and its highest filled level lies about 0.7 eV above the valence band); Ti6 from a starting structure with bonded anions, 0.23 eV higher (its largest move is O's 1.55 Å, its shortest new contact is O–O at 1.43 Å and its highest filled level lies about 0.4 eV above the valence band); Ti5 from its first guess, 0.26 eV higher; Ti6 from a pushed guess, 0.37 eV higher; Ti1 from a pushed guess, 0.39 eV higher; Ti4 from a starting structure with an anion in the empty site, 0.54 eV higher; Ti6 from a starting structure with an anion in the empty site, 0.57 eV higher; Ti7 from a pushed guess, 0.60 eV higher; Ti5 from a starting structure with bonded anions, 0.61 eV higher; Ti4 from a starting structure with bonded anions, 0.62 eV higher; Ti3 from a pushed guess, 0.68 eV higher; and 27 more."]}, "run_times": {"this_property": ["Choice of a supercell: 2 s on 16 vCPUs (AMD EPYC).", "The learned potential PET-OMat, relaxations of a supercell with a vacancy (143 atoms, 7 defect positions): 12 min on 16 vCPUs (AMD EPYC).", "r²SCAN relaxation in a fixed cell, 64 runs (4 k-points): from 59 s (144 atoms, 7 steps) to 4.9 min (143 atoms, spin-polarised, 18 steps) on 16 vCPUs, summing to 2.6 h.", "r²SCAN single point, 110 runs: from 13 s (72 atoms, 8 k-points) to 4.5 min (143 atoms, 4 k-points, spin-polarised) on 16 vCPUs, summing to 2.1 h.", "r²SCAN single point, 10 runs (143 atoms, 4 k-points, spin-polarised): 4.7 to 15 min each on 16 vCPUs (AMD EPYC), summing to 72 min.", "r²SCAN single point (143 atoms, 4 k-points, spin-polarised): 9.5 min on 32 vCPUs (Intel Xeon).", "Together these used 103 vCPU-hours.", "Its runs, timed or not, include those on the perfect crystal, but not any shared ones behind its element's energy."]}}